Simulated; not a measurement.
{"formula": "YIr", "space_group": "Pm-3m", "property": "relaxed structure and ground state", "method": {"name": "B3LYP", "program": "dft", "in_general": "The crystal is relaxed with density functional theory in a plane-wave PAW code, using B3LYP, a hybrid functional that was fitted to molecules, with a fifth of exact exchange, with spin. DFT starts from a learned potential's guess (PET-MAD or PET-OMat) where that lies near the starting structure, and from the starting structure too where the guess goes far. A few collinear magnetic orders are tried wherever a moment survives, and the relaxation keeps the starting symmetry unless such an order lowers it. All this is at 0 K, for perfectly ordered crystals, without zero-point energy, spin–orbit coupling, a Hubbard U or long-range dispersion forces. Here r²SCAN relaxes each crystal first and searches its magnetic orders. B3LYP then relaxes it again on a coarser k-mesh, and its energy is corrected to the usual mesh by the change that r²SCAN shows between the two. In HSE06, where we tested it, that leaves an error of about 2 meV per atom in an insulator, and up to 20 in a metal. Where both functionals give a crystal no moments and a gap of over 0.15 eV, and r²SCAN shows that the coarser mesh displaces its structure, that is corrected in the same way."}, "notes": ["B3LYP began from r²SCAN's result, and ran on a coarser k-mesh. Its energy is corrected to the usual mesh by the change that r²SCAN shows between the two, which in a metal leaves it uncertain by 5 to 20 meV per atom."], "values": {"volume_Å3_per_atom": 20.62, "density_g_per_cm3": 11.32, "formation_energy_eV_per_atom": -1.122, "band_gap_eV": 0.0, "magnetic_order": "antiferromagnetic", "net_spin_moment_μB_per_formula_unit": 0.0, "largest_atomic_spin_moment_μB": 0.29}, "structure": {"cell": {"a": 3.455}, "sites": [["Y", "1a", 0, 0, 0], ["Ir", "1b", 0.5, 0.5, 0.5]], "relaxed_in": "B3LYP", "starting_structure": "a measured one from the Crystallography Open Database", "before_relaxation": {"space_group": "Pm-3m", "cell": {"a": 3.4}, "sites": [["Y", "1a", 0, 0, 0], ["Ir", "1b", 0.5, 0.5, 0.5]]}}, "measured": ["Measured at an unlisted temperature: a = 3.400 Å (Zeitschrift für Metallkunde 80, 192, 1989; COD 1523282). The relaxed volume is 4.9% larger."], "notes_on_the_results": {"notes": ["Relaxed YIr: space group Pm-3m, 2 atoms in the primitive cell, 20.62 Å³ per atom, 11.32 g/cm³", "Neighbours: Y has 8 Ir at 2.99 Å and 6 Y at 3.46 Å. Ir has 8 Y at 2.99 Å and 6 Ir at 3.46 Å.", "Formation energy: −1.122 eV per atom, from hcp Y (space group P6_3/mmc, antiferromagnetic in the lowest state that our search found in B3LYP, unlike the real metal) and fcc Ir (space group Fm-3m).", "Magnetism: antiferromagnetic, with no net moment. Spins are opposed in 1/3 of the Ir–Ir pairs at 3.46 Å and in 2/3 at 4.89 Å. The spins form alternating (100) layers, 3.5 Å apart. The moments within atomic spheres, whose radii are about 0.4 of each atom's shortest bond and so grow with it, are Ir ±0.29 μB. r²SCAN searched the magnetic orders from six collinear starts, and its best with opposed spins was then relaxed in B3LYP, as were parallel spins. In B3LYP it lies 7.7 meV per Ir below them, give or take 40 on these k-meshes, which is too little to rank them. In r²SCAN itself, the best order with opposed spins lies 3.1 meV per Ir below parallel spins.", "This order strains the crystal by up to 1.5%, which is averaged out in the structure above.", "r²SCAN had relaxed the crystal to 19.95 Å³ per atom.", "Band gap (B3LYP): none, so it is a metal."]}, "run_times": {"this_calculation": ["r²SCAN single point, 12 runs: from 4 s (2 atoms, 1,372 k-points, light settings) to 15 s (4 atoms, 2,560 k-points, spin-polarised) on 4 vCPUs, summing to 1.7 min.", "r²SCAN relaxation, 5 runs (spin-polarised): from 10 s (2 atoms, 2,916 k-points, 4 steps) to 30 s (4 atoms, 486 k-points, 8 steps) on 4 vCPUs (Intel Xeon), summing to 88 s.", "r²SCAN relaxation (4 atoms, 2,744 k-points, spin-polarised, 5 steps): 16 s on 16 vCPUs (AMD EPYC).", "r²SCAN single point, 2 runs (spin-polarised, light settings): 9 s (4 atoms, 686 k-points) and 25 s (8 atoms, 432 k-points) on 4 vCPUs (Intel Xeon).", "B3LYP single point, 2 runs (spin-polarised): 2.9 min (2 atoms, 1,024 k-points) and 13 min (4 atoms, 512 k-points) on 16 vCPUs (AMD EPYC).", "B3LYP relaxation, 2 runs (spin-polarised, 5 steps): 4.8 min (2 atoms, 1,024 k-points) and 18 min (4 atoms, 512 k-points) on 16 vCPUs (AMD EPYC).", "Together these used 10 vCPU-hours."]}}